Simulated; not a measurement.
{"formula": "KAs4O6I", "space_group": "P6/mmm", "property": "relaxed structure and formation energy", "method": {"name": "r²SCAN+rVV10", "program": "dft", "known_error": "On layered crystals in our tests, it missed measured formation enthalpies by 0.08 eV per atom and volumes by 1.9% on average. Its competing phases and elements may have used any of our builds. Put on one zero, their energies agreed within 0.13 meV per atom in nine of ten, but about one magnetic run in fifty ended in another state."}, "notes": ["A learned potential took the relaxation's first steps, and DFT finished it. No distortion of lower symmetry was looked for, except any that an order of spins or orbitals brings, so the crystal may be unstable against one.", "The values with spin–orbit coupling rest on a further run, with no atom moved. All the others leave it out.", "The hull is built from a list of measured and predicted phases of these elements, in the same method. Most of those were relaxed by a learned potential and then loosely by DFT, which in a few left the potential's cell as it was.", "Our list of phases has no other structure of this formula, so none was compared.", "The gap in r²SCAN+rVV10 is typically 20 to 30% too narrow, by our tests."], "values": {"formation_energy_eV_per_atom": -1.403, "energy_above_hull_meV_per_atom": 0, "cohesive_energy_eV_per_atom": 4.05, "band_gap_eV": 3.03, "gap_is_direct": false, "least_direct_gap_eV": 3.56, "density_g_per_cm3": 4.29, "volume_Å3_per_atom": 18.1, "magnetic_order": "none", "formation_energy_with_spin_orbit_eV_per_atom": -1.4, "band_gap_with_spin_orbit_eV": 2.97, "least_direct_gap_with_spin_orbit_eV": 3.48, "dimensions_of_bonding": 2, "is_polar": false, "nearest_neighbours_Å": {"As–O": 1.81, "K–O": 3.08, "As–I": 3.62}, "neighbours": {"K": "12 O at 3.08 Å", "As": "3 O at 1.81 Å [AsO₃ trigonal pyramid]", "O": "2 As at 1.81 Å (115° apart) and 2 K at 3.08 Å", "I": "12 As at 3.62 Å"}, "lowest_mixture_of_other_formulas": [{"formula": "As2O3", "space_group": "P2_1/c", "share_of_atoms": 0.833, "formation_energy_eV_per_atom": -1.299, "structure_is_from": "the Materials Project"}, {"formula": "KI", "space_group": "Fm-3m", "share_of_atoms": 0.167, "formation_energy_eV_per_atom": -1.693, "structure_is_from": "the Materials Project"}], "energy_above_that_mixture_meV_per_atom": -38}, "measured": ["Measured at an unlisted temperature: a = 5.281 Å and c = 9.169 Å (Monatshefte für Chemie 119, 451, 1988; COD 1539001). The relaxed volume is 1.9% smaller. In the measured cell, the relaxed fractional coordinates put every atom within 0.04 Å of its measured place.", "Measured: volume 18.35 Å³/atom (diffraction)."], "structure": {"cell": {"a": 5.276, "c": 9.009}, "sites": [["K", "1a", 0, 0, 0], ["As", "4h", "1/3", "2/3", 0.2837], ["O", "6i", 0.5, 0, 0.1755], ["I", "1b", 0, 0, 0.5]], "relaxed_in": "r²SCAN+rVV10", "before_relaxation": {"source": "a measured one from the Crystallography Open Database", "space_group": "P6/mmm", "cell": {"a": 5.281, "c": 9.169}, "sites": [["K", "1a", 0, 0, 0], ["As", "4h", "1/3", "2/3", 0.285], ["O", "6i", 0.5, 0, 0.1791], ["I", "1b", 0, 0, 0.5]]}}, "notes_on_the_results": {"notes": ["Through its 3 O, As shares corners with 3 As (As–O–As 115°). That count leaves out K and I.", "The strongest bonds, judged by their lengths, form layers and single I atoms, and the shortest contact between those is As–I at 3.62 Å.", "The formation energy is relative to bcc K, grey As, O₂ molecules and solid I₂.", "The relaxed crystal is itself among the listed phases, one from the Materials Project, and the Materials Project or the COD lists a sample in its space group.", "No moments survive from a start with parallel spins.", "The band gap is indirect, from L to Γ. The least direct gap lies at Γ."]}, "run_times": {"relaxation_and_ground_state": ["r²SCAN+rVV10 single point, 2 runs (12 atoms): 7 s (48 k-points) and 9 s (75 k-points, spin-polarised) on 4 vCPUs (AMD EPYC).", "r²SCAN+rVV10 relaxation (12 atoms, 75 k-points, 7 steps): 16 s on 4 vCPUs (AMD EPYC).", "r²SCAN+rVV10 relaxation (12 atoms, 196 k-points, 2 steps): 8 s on 16 vCPUs (AMD EPYC).", "r²SCAN+rVV10 single point with band energies, 3 runs (12 atoms, 75 k-points): from 7 s (bands at 17 k-points) to 12 s (bands at 49 k-points) on 4 vCPUs (AMD EPYC), summing to 28 s.", "r²SCAN+rVV10+SOC single point with band energies (12 atoms, 48 k-points, bands at 10 k-points): 8 s on 16 vCPUs (AMD EPYC).", "Together these used 8.3 vCPU-minutes."]}}